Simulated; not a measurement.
{"formula": "Y4CuTeSe2", "space_group": "P2/m", "property": "relaxed structure and formation energy", "method": {"name": "r²SCAN+rVV10", "program": "dft"}, "notes": ["A learned potential took the relaxation's first steps, and DFT finished it. No distortion of lower symmetry was looked for, except any that an order of spins or orbitals brings, so the crystal may be unstable against one.", "The values with spin–orbit coupling rest on a further run, with no atom moved. All the others leave it out.", "The hull is built from a list of measured and predicted phases of these elements, in the same method. Most of those were relaxed by a learned potential and then loosely by DFT, which in a few left the potential's cell as it was.", "In our tests the cohesive energies of 22 transition metals missed by 0.4 eV per atom on average, and a compound carries its elements' errors in proportion.", "The states at the Fermi level are averaged over about 0.1 eV.", "A label such as Y1 counts that element's sites, in the structure's order.", "The formation energy is relative to hcp Y (ferromagnetic in r²SCAN+rVV10, unlike the real metal; the moments lower that metal by about 40 meV per Y atom), fcc Cu, trigonal Te and trigonal Se.", "Our list of phases has no other structure of this formula, so none was compared."], "values": {"formation_energy_eV_per_atom": -1.443, "energy_above_hull_meV_per_atom": 67, "cohesive_energy_eV_per_atom": 5.12, "band_gap_eV": 0.0, "states_at_fermi_level_per_eV_per_atom": 0.57, "unenhanced_sommerfeld_coefficient_mJ_per_K2_per_mol_of_atoms": 1.35, "density_g_per_cm3": 5.85, "volume_Å3_per_atom": 25.01, "magnetic_order": "none", "formation_energy_with_spin_orbit_eV_per_atom": -1.441, "band_gap_with_spin_orbit_eV": 0.0, "states_at_fermi_level_with_spin_orbit_per_eV_per_atom": 0.57, "dimensions_of_bonding": 3, "is_polar": false, "nearest_neighbours_Å": {"Y–Cu": 2.84, "Y–Se": 2.84, "Y–Te": 3.0}, "neighbours": {"Y1": "3 Se (2 at 2.84 and 1 at 3.01 Å), 1 Cu at 2.85 Å and 2 Te at 3.01 Å", "Y2": "2 Cu at 2.84 Å, 3 Se (1 at 2.86 and 2 at 3.01 Å) and 1 Te at 3.00 Å", "Cu": "6 Y (4 at 2.84 and 2 at 2.85 Å) [octahedron, angles 87 to 93°]", "Te": "6 Y (2 at 3.00 and 4 at 3.01 Å)", "Se1": "6 Y (4 at 2.84 and 2 at 2.86 Å)", "Se2": "6 Y at 3.01 Å"}, "shortest_distances_of_other_pairs_Å": {"Y–Y": 3.91}, "lowest_mixture_of_other_formulas": [{"formula": "Y6CuSe5", "space_group": "C2/m", "share_of_atoms": 0.6, "formation_energy_eV_per_atom": -1.786, "structure_is_from": "Alexandria"}, {"formula": "Y6CuTe5", "space_group": "C2/m", "share_of_atoms": 0.3, "formation_energy_eV_per_atom": -1.382, "structure_is_from": "Alexandria"}, {"formula": "YCu", "space_group": "Pnma", "share_of_atoms": 0.1, "formation_energy_eV_per_atom": -0.232, "structure_is_from": "the Materials Project"}], "energy_above_that_mixture_meV_per_atom": 67}, "structure": {"cell": {"a": 7.211, "b": 4.027, "c": 7.254, "beta": 108.19}, "sites": [["Y", "2m", 0.2293, 0, 0.7429], ["Y", "2n", 0.2303, 0.5, 0.2425], ["Cu", "1a", 0, 0, 0], ["Te", "1e", 0.5, 0.5, 0], ["Se", "1f", 0, 0.5, 0.5], ["Se", "1g", 0.5, 0, 0.5]], "relaxed_in": "r²SCAN+rVV10", "before_relaxation": {"source": "a calculated one from the Alexandria database", "space_group": "P2/m", "cell": {"a": 7.24, "b": 4.056, "c": 7.307, "beta": 108.19}, "sites": [["Y", "2m", 0.2304, 0, 0.7391], ["Y", "2n", 0.2327, 0.5, 0.2453], ["Cu", "1a", 0, 0, 0], ["Te", "1e", 0.5, 0.5, 0], ["Se", "1f", 0, 0.5, 0.5], ["Se", "1g", 0.5, 0, 0.5]]}}, "notes_on_the_results": {"notes": ["Through its 2 Te and 3 Se, Y1 shares edges with 8 Y, and corners with 9 Y (Y–Se/Te–Y 87 to 180°). Through its 1 Te and 3 Se, Y2 shares edges with 5 Y, and corners with 10 Y (Y–Se/Te–Y 84 to 180°). That count leaves out Cu.", "No lower state came from starting with parallel spins."], "on_the_method": {"known_error": "On compounds with a large volume per atom in our tests, it missed measured formation enthalpies by 0.06 eV per atom and volumes by 1.7% on average. Its competing phases and elements may have used any of our builds. Put on one zero, their energies agreed within 0.13 meV per atom in nine of ten, but about one magnetic run in fifty ended in another state."}}, "run_times": {"relaxation_and_ground_state": ["The learned potential PET-MAD, first guess at the structure, which DFT may not use (8 atoms): 13 s on 4 vCPUs (AMD EPYC).", "r²SCAN+rVV10 single point, 2 runs (8 atoms): 11 s (150 k-points, light settings) and 18 s (50 k-points, spin-polarised) on 4 vCPUs (AMD EPYC).", "r²SCAN+rVV10 single point, 3 runs (8 atoms): from 8 s to 10 s (both of those: 150 k-points, spin-polarised, light settings) on 16 vCPUs (AMD EPYC), summing to 27 s.", "r²SCAN+rVV10 relaxation (8 atoms, 200 k-points, 6 steps): 14 s on 16 vCPUs (AMD EPYC).", "r²SCAN+rVV10 single point with band energies (8 atoms, 240 k-points, bands at 324 k-points): 15 s on 16 vCPUs (AMD EPYC).", "r²SCAN+rVV10 single point with density of states (8 atoms, 96 k-points, 768-point k-mesh for the density of states): 14 s on 16 vCPUs (AMD EPYC).", "r²SCAN+rVV10+SOC single point with density of states (8 atoms, 96 k-points, 768-point k-mesh for the density of states): 33 s on 16 vCPUs (AMD EPYC).", "Together these used 30 vCPU-minutes."]}}